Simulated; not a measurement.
{"molecule": "Mo(CO)(PMe3)", "what": "How carbonyl(trimethylphosphine)molybdenum ionises, takes up an electron and breaks into ions, in the gas", "formula": "C4H9MoOP", "ligands": {"CO": "carbonyl", "PMe3": "trimethylphosphine"}, "about": "Each species is calculated as one molecule in vacuum, in its lowest form found. Molecules are chosen to fill series, and some have never been made.", "series": ["The ions of M(CO)(PMe3), in the gas", "The ions of Mo(CO)L (L neutral), in the gas", "The ions of Mo(CO)ₙ(PMe3), in the gas", "The ions of Mo(CO)₂₋ₙ(PMe3)ₙ, in the gas", "Ions by the loss of CO from M(CO)(PMe3), in the gas", "Ions by the loss of CO from Mo(CO)L (L neutral), in the gas", "Ions by the loss of CO from Mo(CO)ₙ(PMe3), in the gas", "Ions by the loss of PMe3 from M(CO)(PMe3), in the gas", "Ions by the loss of L from Mo(CO)L (L neutral), in the gas", "Ions by the loss of PMe3 from Mo(CO)ₙ(PMe3), in the gas"], "method": {"program": "PySCF 2.15.1, with density fitting. Our own code converges most of its orbitals, by direct minimisation, moves the atoms, and does some of its sums in a faster order.", "structures": "Relaxed in ωB97X-D3(BJ) and def2-TZVP (def2-SVP on C and H past 12 atoms), with core potentials beyond Kr, and with diffuse s and p functions for an anion. Differences of its forces gave the harmonic vibrations. Hirshfeld's charges and spins rest on spherical, spin-restricted Hartree–Fock atoms in their ground configurations, with fractional fillings.", "search": "A neutral's shapes, conformers and spins were searched with the learned potential OrbMol-v2, and then with DFT. Each ion was relaxed in its likely spins, first in def2-SVP, from the neutral's structure, from forms that the potential proposed and, with up to 8 atoms, from stretched and bent ones. It's the lowest form that any start reached, even if its bonds changed. Other isomers weren't searched for, and may lie lower. A second search for Mo(PMe3)⁻ started with a neutral ligand pulled off.", "energies": "Differences of single points on those structures, with all electrons and scalar relativity (X2C), in x2c-TZVPPall with diffuse s, p and d functions (on H, x2c-TZVPall with a diffuse s). Each electronic state is the lowest found in ωB97X-D3(BJ), and the other methods start from it. Open shells are unrestricted, and so is a singlet where that was found to lower it. The main method is ωB97M-V, whose VV10 term is added after convergence, and B2GP-PLYP is a double hybrid. Each species has the spin that is lowest in ωB97M-V, unless all three other functionals put another lower. PBE0, and r²SCAN more so, tend to spread a hole or an extra electron too widely, which makes such ions too stable. An anion counts only if it holds its electron, in ωB97M-V and at its own structure, since the energy of one that doesn't depends on the basis.", "CCSD(T)": "On BHandHLYP's determinant of the same state, in x2c-QZVPPall with diffuse s to f functions (on H, x2c-TZVPPall with diffuse s and p). The empty orbitals are cut to the natural ones with fillings over about 10⁻⁴, and MP2 adds the rest. The valence is correlated, with the outer core of groups 1 to 12 and the filled d shell of groups 13 and 14. It isn't extrapolated to a complete basis.", "shared_terms": "Every method's value includes the same spin–orbit shift, from two-component X2C with Boettger's screening, in a split-valence basis, with 30% exact and 70% non-collinear Slater exchange, whose spin part is scaled where a transition metal's spin would otherwise change. In tests that scaling itself lowered a state by up to 0.14 eV (2% of an ionisation energy), and which states had it isn't recorded. The shift can also miss much of a degenerate level's lowering, which matters most in small radicals of heavy metals. Adiabatic values and thresholds are for 0 K, with the same unscaled zero-point energies. Vertical ones have none. An affinity is positive where the anion lies below the neutral.", "neutrals_whose_search_was_refined_in_PBE0-D3(BJ)_in_dft": ["CO", "PMe3"]}, "checks_against_measurements": ["On 24 measured vertical ionisation energies of transition metals' compounds (d⁰ and d¹⁰ halides and oxides, metallocenes and two carbonyls), ωB97M-V is off by a mean of 0.22 eV (2.3%), which passes the limit of 5% that was set beforehand, as do its trends. It had no case like this one, so this counts as unchecked.", "On 23 measured adiabatic ionisation energies of transition metals' compounds (small oxides, carbonyls, Cp compounds and three monofluorides), ωB97M-V is off by a mean of 0.22 eV (2.9%), which passes the limit of 5% that was set beforehand, as do its trends. It had no case like this one, so this counts as unchecked.", "On 36 measured adiabatic electron affinities of transition metals' compounds (mostly oxides and carbonyls, with only two halides), ωB97M-V is off by a mean of 0.20 eV (9.8%), which passes the limit of 12% that was set beforehand, as do its trends. It had no case like this one, so this counts as unchecked.", "On 14 measured vertical detachment energies (two thirds of them of metal halides' closed-shell anions), ωB97M-V is off by a mean of 0.13 eV (2.7%), but that is too few to judge. It gave no value for 1 more. Its mean signed error is -2.0%, and its largest is 0.22 eV. Its differences between related molecules are 17% off, and 5 of the 5 that are clearly not zero have the right sign. The other methods' mean errors are PBE0-D3(BJ) 11.1% on 14, r²SCAN-D4 15.0% on 14, B2GP-PLYP-D3(BJ) 5.4% on 14, CCSD(T) 1.2% on 14.", "On 16 measured thresholds of dissociative ionisation (of halomethanes, three hydrides and three carbonyls), ωB97M-V is off by a mean of 0.25 eV (2.1%), which passes the limit of 3% that was set beforehand, as do its trends. It had no case like this one, so this counts as unchecked.", "Vertical affinities and the other thresholds have no check of their own."], "check_of_the_search": "120 of these molecules, of up to 25 atoms, were drawn at random and calculated again from other starts, with twice the search. Of 63 main-group ones, 59 kept their ionisation energies and adiabatic affinity within 0.05 eV (about 0.5% of an ionisation energy), and in 1 a value changed by over 0.2 eV or only one search found the ion. Of 57 with a transition metal, 54 kept their ionisation energies and adiabatic affinity within 0.05 eV (about 0.5% of an ionisation energy), and in none a value changed by over 0.2 eV or only one search found the ion.", "check_in_a_second_code": "Psi4 1.11 repeated ωB97M-V's single points for 56 small molecules drawn at random, from its own first guess and with no search for the electronic state. Of 99 adiabatic ionisation energies and affinities, 88 agree within 0.02 eV (about 0.2% of an ionisation energy, or 1% of an affinity), and 9 differ by over 0.1 eV. In 8 of those Psi4's total energies are the higher, as they would be if it stopped in a higher state. The median difference is 0.3 meV. ", "doubts": ["Some of these results are doubtful; see the notes after them."], "ionisation": {"vertical_ionisation_energy": {"eV": {"ωB97M-V": 5.9, "PBE0-D3(BJ)": 5.98, "r²SCAN-D4": 6.06, "B2GP-PLYP-D3(BJ)": 6.13, "CCSD(T)": 6.13}, "agreement": "They agree on its sign, and span 0.23 eV (4% of ωB97M-V's).", "of_which_eV": {"spin–orbit": 0.0}}, "adiabatic_ionisation_energy": {"eV": {"ωB97M-V": 5.29, "PBE0-D3(BJ)": 5.52, "r²SCAN-D4": 5.71, "B2GP-PLYP-D3(BJ)": 5.67, "CCSD(T)": 5.53}, "agreement": "They agree on its sign, and span 0.42 eV (8% of ωB97M-V's).", "of_which_eV": {"zero-point": -0.03, "spin–orbit": 0.0}}, "the_ion's_relaxation_from_the_neutral's_structure_in_ωB97M-V_eV": -0.59, "the_orbital_that_is_emptied_in_ωB97M-V": {"percent_on": {"Mo 4d": 68, "O 2p": 17, "C 2p": 13}, "rms_radius_Å": 1.6, "without_that_electron_it_is_a": "quartet"}}, "attachment": {"vertical_electron_affinity": {"eV": {"ωB97M-V": 0.48, "PBE0-D3(BJ)": 0.5, "r²SCAN-D4": 0.55, "B2GP-PLYP-D3(BJ)": 0.53, "CCSD(T)": 0.69}, "agreement": "They agree on its sign, and span 0.21 eV (44% of ωB97M-V's).", "of_which_eV": {"spin–orbit": 0.01}}, "adiabatic_electron_affinity": {"eV": {"ωB97M-V": 0.53, "PBE0-D3(BJ)": 0.55, "r²SCAN-D4": 0.62, "B2GP-PLYP-D3(BJ)": 0.61, "CCSD(T)": 0.77}, "agreement": "They agree on its sign, and span 0.24 eV (45% of ωB97M-V's).", "of_which_eV": {"zero-point": 0.02, "spin–orbit": 0.02}}, "anion's_vertical_detachment_energy": {"eV": {"ωB97M-V": 0.57, "PBE0-D3(BJ)": 0.59, "r²SCAN-D4": 0.64, "B2GP-PLYP-D3(BJ)": 0.63, "CCSD(T)": 0.78}, "agreement": "They agree on its sign, and span 0.21 eV (37% of ωB97M-V's).", "of_which_eV": {"spin–orbit": 0.02}}, "the_ion's_relaxation_from_the_neutral's_structure_in_ωB97M-V_eV": -0.03, "the_extra_electron's_orbital_in_the_relaxed_anion_in_ωB97M-V": {"percent_on": {"Mo 5s": 64, "Mo 4d": 8, "beyond the free atoms' filled and partly filled shells": 21}, "rms_radius_Å": 2.7, "without_that_electron_it_is_a": "triplet"}}, "breaking": {"a_threshold_is": "The least energy that an electron has to bring, for two parts at rest in their lowest forms. An ion can appear later than that, since no barrier or rate of breaking is calculated, and attachment happens only at the molecule's resonances, which aren't calculated either. A negative threshold means that the step gives out energy. To break a bond into neutrals or an ion pair, an electron usually has to excite the molecule first, which can take several eV more than the energy given. Only the breaks that are listed were calculated, and another, such as one within a ligand or the loss of H2 or HX, may need less.", "breaks": [{"parts": [{"species": "Mo(PMe3)", "name": "(trimethylphosphine)molybdenum", "spins": {"Mo(PMe3)": "septet", "Mo(PMe3)⁺": "sextet", "Mo(PMe3)⁻": "sextet"}, "in_ωB97M-V_eV": {"adiabatic ionisation energy": 4.87, "adiabatic electron affinity, to Mo(PMe3)⁻ (as loosely held pieces)": 0.44}, "notes": ["Mo(PMe3)⁻ has 1 stretched or broken Mo–P bond (5.03 Å). Without the long bond, its pieces are Mo (Hirshfeld charge -0.84) and C3H9P (Hirshfeld charge -0.16).", "In the search's def2-SVP, the lowest form with the neutral's bonds is a sextet 0.1 eV higher, which may not be a minimum."]}, {"species": "CO", "name": "carbon monoxide", "spins": {"CO": "singlet", "CO⁺": "doublet"}, "in_ωB97M-V_eV": {"adiabatic ionisation energy": 14.21}, "notes": ["No form of CO⁻ was found that holds its electron and lies less than 1 eV above CO, in ωB97X-D3(BJ) and without zero-point energy."]}], "thresholds": [{"bond dissociation energy at 0 K": "Mo(CO)(PMe3) → Mo(PMe3) + CO", "eV": {"ωB97M-V": 1.4, "PBE0-D3(BJ)": 1.74, "r²SCAN-D4": 1.87, "B2GP-PLYP-D3(BJ)": 1.95, "CCSD(T)": 1.62}, "agreement": "They agree on its sign, and span 0.55 eV (39% of ωB97M-V's).", "of_which_eV": {"zero-point": -0.11, "spin–orbit": 0.0}}, {"dissociative ionisation": "e⁻ + Mo(CO)(PMe3) → Mo(PMe3)⁺ + CO + 2 e⁻", "eV": {"ωB97M-V": 6.26, "PBE0-D3(BJ)": 6.64, "r²SCAN-D4": 6.86, "B2GP-PLYP-D3(BJ)": 6.76, "CCSD(T)": 6.59}, "agreement": "They agree on its sign, and span 0.60 eV (10% of ωB97M-V's).", "of_which_eV": {"zero-point": -0.08, "spin–orbit": 0.0}, "dissociation_energy_of_Mo(CO)(PMe3)⁺_into_these_in_ωB97M-V_eV": 0.98}, {"dissociative ionisation": "e⁻ + Mo(CO)(PMe3) → Mo(PMe3) + CO⁺ + 2 e⁻", "eV": {"ωB97M-V": 15.61, "PBE0-D3(BJ)": 15.72, "r²SCAN-D4": 15.7, "B2GP-PLYP-D3(BJ)": 15.97, "CCSD(T)": 15.61}, "agreement": "They agree on its sign, and span 0.36 eV (2% of ωB97M-V's).", "of_which_eV": {"zero-point": -0.1, "spin–orbit": 0.0}, "dissociation_energy_of_Mo(CO)(PMe3)⁺_into_these_in_ωB97M-V_eV": 10.33}, {"dissociative attachment": "e⁻ + Mo(CO)(PMe3) → Mo(PMe3)⁻ (as loosely held pieces) + CO", "eV": {"ωB97M-V": 0.96, "PBE0-D3(BJ)": 1.64, "r²SCAN-D4": 1.78, "B2GP-PLYP-D3(BJ)": 1.71, "CCSD(T)": 1.14}, "agreement": "They agree on its sign, and span 0.82 eV (85% of ωB97M-V's).", "of_which_eV": {"zero-point": -0.13, "spin–orbit": 0.0}, "dissociation_energy_of_Mo(CO)(PMe3)⁻_into_these_in_ωB97M-V_eV": 1.49}, {"ion pair": "e⁻ + Mo(CO)(PMe3) → Mo(PMe3)⁻ (as loosely held pieces) + CO⁺ + e⁻", "eV": {"ωB97M-V": 15.17, "PBE0-D3(BJ)": 15.62, "r²SCAN-D4": 15.62, "B2GP-PLYP-D3(BJ)": 15.74, "CCSD(T)": 15.14}, "agreement": "They agree on its sign, and span 0.60 eV (4% of ωB97M-V's).", "of_which_eV": {"zero-point": -0.12, "spin–orbit": 0.0}}]}, {"parts": [{"species": "Mo(CO)", "name": "carbonylmolybdenum", "spins": {"Mo(CO)": "quintet", "Mo(CO)⁺": "sextet", "Mo(CO)⁻": "quartet"}, "in_ωB97M-V_eV": {"adiabatic ionisation energy": 6.13, "adiabatic electron affinity": 0.87}}, {"species": "PMe3", "name": "trimethylphosphine", "spins": {"PMe3": "singlet", "PMe3⁺": "doublet"}, "in_ωB97M-V_eV": {"adiabatic ionisation energy": 7.79}, "notes": ["No form of PMe3⁻ was found that holds its electron and lies less than 1 eV above PMe3, in ωB97X-D3(BJ) and without zero-point energy."]}], "thresholds": [{"bond dissociation energy at 0 K": "Mo(CO)(PMe3) → Mo(CO) + PMe3", "eV": {"ωB97M-V": 1.51, "PBE0-D3(BJ)": 1.67, "r²SCAN-D4": 1.68, "B2GP-PLYP-D3(BJ)": 2.05, "CCSD(T)": 1.74}, "agreement": "They agree on its sign, and span 0.54 eV (36% of ωB97M-V's).", "of_which_eV": {"zero-point": -0.08, "spin–orbit": 0.0}}, {"dissociative ionisation": "e⁻ + Mo(CO)(PMe3) → Mo(CO)⁺ + PMe3 + 2 e⁻", "eV": {"ωB97M-V": 7.64, "PBE0-D3(BJ)": 8.14, "r²SCAN-D4": 8.32, "B2GP-PLYP-D3(BJ)": 8.27, "CCSD(T)": 8.02}, "agreement": "They agree on its sign, and span 0.68 eV (9% of ωB97M-V's).", "of_which_eV": {"zero-point": -0.08, "spin–orbit": 0.0}, "dissociation_energy_of_Mo(CO)(PMe3)⁺_into_these_in_ωB97M-V_eV": 2.35}, {"dissociative ionisation": "e⁻ + Mo(CO)(PMe3) → Mo(CO) + PMe3⁺ + 2 e⁻", "eV": {"ωB97M-V": 9.3, "PBE0-D3(BJ)": 9.25, "r²SCAN-D4": 9.19, "B2GP-PLYP-D3(BJ)": 9.73, "CCSD(T)": 9.59}, "agreement": "They agree on its sign, and span 0.54 eV (6% of ωB97M-V's).", "of_which_eV": {"zero-point": -0.09, "spin–orbit": 0.0}, "dissociation_energy_of_Mo(CO)(PMe3)⁺_into_these_in_ωB97M-V_eV": 4.02}, {"dissociative attachment": "e⁻ + Mo(CO)(PMe3) → Mo(CO)⁻ + PMe3", "eV": {"ωB97M-V": 0.64, "PBE0-D3(BJ)": 0.93, "r²SCAN-D4": 0.92, "B2GP-PLYP-D3(BJ)": 1.27, "CCSD(T)": 0.71}, "agreement": "They agree on its sign, and span 0.63 eV (98% of ωB97M-V's).", "of_which_eV": {"zero-point": -0.08, "spin–orbit": 0.0}, "dissociation_energy_of_Mo(CO)(PMe3)⁻_into_these_in_ωB97M-V_eV": 1.17}, {"ion pair": "e⁻ + Mo(CO)(PMe3) → Mo(CO)⁻ + PMe3⁺ + e⁻", "eV": {"ωB97M-V": 8.43, "PBE0-D3(BJ)": 8.51, "r²SCAN-D4": 8.43, "B2GP-PLYP-D3(BJ)": 8.95, "CCSD(T)": 8.56}, "agreement": "They agree on its sign, and span 0.52 eV (6% of ωB97M-V's).", "of_which_eV": {"zero-point": -0.1, "spin–orbit": 0.0}}]}], "notes": ["In ωB97M-V the lowest dissociative ionisation here is e⁻ + Mo(CO)(PMe3) → Mo(PMe3)⁺ + CO + 2 e⁻, at 6.26 eV. It's the lowest in the other methods too.", "In ωB97M-V the lowest dissociative attachment here is e⁻ + Mo(CO)(PMe3) → Mo(CO)⁻ + PMe3, at 0.64 eV. It's the lowest in the other methods too."]}, "structures": [{"species": "Mo(CO)(PMe3)", "spin": "triplet", "⟨S²⟩_in_ωB97M-V": 2.04, "spins_relaxed": ["singlet", "triplet", "quintet"], "electronic_energies_of_other_low_spins_over_this_one_eV": {"quintet": {"ωB97M-V": 0.21, "PBE0-D3(BJ)": 0.2, "r²SCAN-D4": 0.24, "B2GP-PLYP-D3(BJ)": 0.58}, "singlet": {"ωB97M-V": 0.27, "PBE0-D3(BJ)": 0.28, "r²SCAN-D4": 0.19, "B2GP-PLYP-D3(BJ)": 0.12, "note": "This is a mixture of spins (⟨S²⟩ is 0.90 in ωB97M-V), so the pure singlet's gap may differ much. It's probably about twice as large."}}, "starts_relaxed": {"by the learned potential": 78, "by DFT": 7}, "in_ωB97X-D3(BJ)": {"parts": [{"part": "Mo", "count": 1, "Hirshfeld_charge_e": 0.2, "Hirshfeld_spin": 1.99}, {"part": "CO", "count": 1, "distances_Å": {"Mo–C": 1.846}, "Hirshfeld_charge_e": -0.38, "Hirshfeld_spin": -0.12}, {"part": "PMe3", "count": 1, "distances_Å": {"Mo–P": 2.345}, "Hirshfeld_charge_e": 0.18, "Hirshfeld_spin": 0.13}], "angles_degrees": {"C–Mo–P": [80]}, "zero_point_energy_eV": 3.362, "atoms_Å": "Mo 0.000 0.000 0.000; C 1.220 0.968 0.992; O 2.071 1.558 1.571; C 2.828 0.978 -1.810; P 1.977 -0.495 -1.159; C 3.255 -1.276 -0.122; C 1.974 -1.594 -2.627; H 3.040 1.659 -0.973; H 2.170 1.497 -2.523; H 3.767 0.705 -2.315; H 3.471 -0.613 0.727; H 4.176 -1.459 -0.697; H 2.876 -2.231 0.269; H 1.581 -2.582 -2.343; H 1.314 -1.171 -3.399; H 2.984 -1.719 -3.049"}}, {"species": "Mo(CO)(PMe3)⁺", "spin": "sextet", "⟨S²⟩_in_ωB97M-V": 8.76, "spins_relaxed": ["doublet", "quartet", "sextet"], "electronic_energies_of_other_low_spins_over_this_one_eV": {"quartet": {"ωB97M-V": 0.23, "PBE0-D3(BJ)": 0.15, "r²SCAN-D4": 0.09, "B2GP-PLYP-D3(BJ)": 0.16}, "doublet": {"ωB97M-V": 0.73, "PBE0-D3(BJ)": 0.64, "r²SCAN-D4": 0.49, "B2GP-PLYP-D3(BJ)": 0.58, "note": "This is a mixture of spins (⟨S²⟩ is 1.33 in ωB97M-V), so the pure doublet's gap may differ much."}}, "starts_relaxed": {"by the learned potential": 60, "by DFT": 7}, "in_ωB97X-D3(BJ)": {"parts": [{"part": "Mo", "count": 1, "Hirshfeld_charge_e": 0.4, "Hirshfeld_spin": 4.62}, {"part": "CO", "count": 1, "distances_Å": {"Mo–C": 2.235}, "Hirshfeld_charge_e": 0.16, "Hirshfeld_spin": 0.24}, {"part": "PMe3", "count": 1, "distances_Å": {"Mo–P": 2.567}, "Hirshfeld_charge_e": 0.45, "Hirshfeld_spin": 0.15}], "angles_degrees": {"C–Mo–P": [180]}, "zero_point_energy_eV": 3.335, "atoms_Å": "Mo 0.000 0.000 0.000; C -1.228 0.937 1.615; O -1.846 1.409 2.427; C 2.222 0.126 -2.947; P 1.410 -1.075 -1.856; C 2.756 -2.124 -1.239; C 0.460 -2.146 -2.970; H 2.894 0.771 -2.362; H 1.467 0.758 -3.437; H 2.808 -0.395 -3.718; H 3.440 -1.530 -0.615; H 3.321 -2.553 -2.080; H 2.345 -2.942 -0.629; H -0.003 -2.965 -2.400; H -0.335 -1.566 -3.461; H 1.119 -2.574 -3.740"}}, {"species": "Mo(CO)(PMe3)⁻", "spin": "doublet", "⟨S²⟩_in_ωB97M-V": 1.52, "spins_relaxed": ["doublet", "quartet", "sextet"], "electronic_energies_of_other_low_spins_over_this_one_eV": {"quartet": {"ωB97M-V": 0.1, "PBE0-D3(BJ)": -0.01, "r²SCAN-D4": 0.02, "B2GP-PLYP-D3(BJ)": 0.16}}, "starts_relaxed": {"by the learned potential": 60, "by DFT": 7}, "in_ωB97X-D3(BJ)": {"parts": [{"part": "Mo", "count": 1, "Hirshfeld_charge_e": -0.41, "Hirshfeld_spin": 0.95}, {"part": "CO", "count": 1, "distances_Å": {"Mo–C": 1.843}, "Hirshfeld_charge_e": -0.53, "Hirshfeld_spin": -0.07}, {"part": "PMe3", "count": 1, "distances_Å": {"Mo–P": 2.321}, "Hirshfeld_charge_e": -0.06, "Hirshfeld_spin": 0.12}], "angles_degrees": {"C–Mo–P": [77]}, "zero_point_energy_eV": 3.343, "atoms_Å": "Mo 0.000 0.000 0.000; C 1.263 0.949 0.950; O 2.151 1.538 1.512; C 2.879 0.958 -1.795; P 1.978 -0.485 -1.113; C 3.289 -1.270 -0.100; C 2.022 -1.599 -2.587; H 3.086 1.652 -0.969; H 2.232 1.469 -2.524; H 3.822 0.662 -2.285; H 3.501 -0.610 0.753; H 4.210 -1.446 -0.681; H 2.911 -2.228 0.289; H 1.621 -2.583 -2.299; H 1.364 -1.183 -3.365; H 3.039 -1.724 -2.996"}}], "notes_on_the_results": {"doubts": ["ωB97M-V is 0.38 eV from CCSD(T) for e⁻ + Mo(CO)(PMe3) → Mo(CO)⁺ + PMe3 + 2 e⁻, so the main value is unsure.", "CCSD(T) is unsure, since its triples move it by 0.80 eV for e⁻ + Mo(CO)(PMe3) → Mo(CO)⁺ + PMe3 + 2 e⁻ (and over 0.6 eV for the adiabatic ionisation energy and 4 more thresholds).", "In the reference determinant of B2GP-PLYP-D3(BJ), Mo(CO)(PMe3) is a mixture of spins (⟨S²⟩ is 2.21, against 2.00 for a pure triplet), which makes B2GP-PLYP-D3(BJ) less sure.", "The quartet of Mo(CO)(PMe3)⁻ lies too close to its doublet to be sure of its spin.", "In ωB97M-V, Mo(CO)(PMe3)⁻ is a mixture of spins (⟨S²⟩ is 1.52, against 0.75 for a pure doublet), and no energy is corrected for that.", "The quintet of Mo(PMe3) lies too close to its septet to be sure of its spin.", "The methods disagree on the spin of Mo(CO)⁻: the doublet is lower in B2GP-PLYP-D3(BJ), by up to 0.11 eV. The relaxed Mo(CO)⁻ is taken as the quartet in every method.", "In ωB97M-V, Mo(CO)⁻ is a mixture of spins (⟨S²⟩ is 4.20, against 3.75 for a pure quartet), and no energy is corrected for that.", "In ωB97M-V, Mo(CO)(PMe3)⁻ at the neutral's structure is a mixture of spins (⟨S²⟩ is 1.50, against 0.75 for a pure doublet), and no energy is corrected for that.", "In the reference determinant of B2GP-PLYP-D3(BJ), Mo(CO)(PMe3) at the anion's structure is a mixture of spins (⟨S²⟩ is 2.21, against 2.00 for a pure triplet), which makes B2GP-PLYP-D3(BJ) less sure."]}, "run_times": ["search over shapes, conformers and spins, with the learned potential OrbMol-v2, 3 runs (3 to 16 atoms): 14 to 91 s each on 4 vCPUs (AMD EPYC, Intel Xeon).", "ωB97X-D3(BJ) relaxations of a neutral species, with its vibrations, and its single points in four functionals and with spin–orbit coupling, and its ions at that structure, its Hartree–Fock orbitals and its dipole in small fields, in PySCF, 2 runs (14 to 16 atoms): 972 to 3,118 s each on 8 vCPUs (AMD EPYC).", "CCSD(T) in a quadruple-zeta basis, in PySCF, 6 runs (16 atoms): 4,316 to 10,046 s each on 32 vCPUs (AMD EPYC, Intel Xeon).", "search over the ions' shapes, conformers and spins, with the learned potential OrbMol-v2, 4 runs (3 to 16 atoms): 23 to 114 s each on 4 vCPUs (AMD EPYC, Intel Xeon).", "ωB97X-D3(BJ) relaxations of a cation, with its vibrations, and its single points in four functionals and with spin–orbit coupling, in PySCF, 2 runs (14 to 16 atoms): 523 to 1,702 s each on 8 vCPUs (AMD EPYC).", "ωB97X-D3(BJ) relaxations of an anion, with its vibrations, and its single points in four functionals and with spin–orbit coupling, in PySCF, 2 runs (14 to 16 atoms): 1,112 to 2,769 s each on 8 vCPUs (AMD EPYC).", "CCSD(T) in a quadruple-zeta basis, in PySCF, 6 runs (14 atoms): 1,718 to 4,301 s each on 16 vCPUs (AMD EPYC, Intel Xeon).", "ωB97X-D3(BJ) relaxations of an anion, with its vibrations, and its single points in four functionals and with spin–orbit coupling, in PySCF (14 atoms): 523 s on 16 vCPUs (AMD EPYC).", "ωB97X-D3(BJ) relaxations of a neutral species, with its vibrations, and its single points in four functionals and with spin–orbit coupling, and its ions at that structure, its Hartree–Fock orbitals and its dipole in small fields, in PySCF, 3 runs (2 to 13 atoms): 21 to 643 s each on 4 vCPUs (AMD EPYC).", "CCSD(T) in a quadruple-zeta basis, in PySCF, 2 runs (2 atoms): 7 to 11 s each on 4 vCPUs (AMD EPYC).", "ωB97X-D3(BJ) relaxations of a cation, with its vibrations, and its single points in four functionals and with spin–orbit coupling, in PySCF, 3 runs (2 to 13 atoms): 26 to 298 s each on 4 vCPUs (AMD EPYC).", "ωB97X-D3(BJ) relaxations of an anion, in PySCF, 2 runs (2 to 13 atoms): 14 to 48 s each on 4 vCPUs (AMD EPYC).", "CCSD(T) in a quadruple-zeta basis, in PySCF, 5 runs (3 to 13 atoms): 122 to 327 s each on 8 vCPUs (AMD EPYC, Intel Xeon).", "ωB97X-D3(BJ) relaxations of an anion, with its vibrations, and its single points in four functionals and with spin–orbit coupling, in PySCF (3 atoms): 564 s on 4 vCPUs (AMD EPYC)."]}